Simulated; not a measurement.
{"formula": "MnPt3Zn", "space_group": "C2/c", "property": "altermagnetism and spin splitting", "method": {"name": "r²SCAN", "program": "dft", "known_error": "Its classing of a given order agreed with a second analysis for all 137 antiferromagnets in our tests, so it is as sure as the calculated order and structure."}, "notes": ["The values leave out spin–orbit coupling.", "The remaining notes are on the crystal's structure and ground state.", "r²SCAN can give a metal moments that are too large, or that the real one lacks, and can choose the wrong order."], "caution": "The crystal's structure or ground state is in some doubt; see the notes after the results.", "structure": {"cell": {"a": 4.629, "b": 14.251, "c": 4.632, "beta": 105.61}, "sites": [["Mn", "4e", 0, 0.1486, 0.25], ["Pt", "4e", 0, 0.5572, 0.25], ["Pt", "4e", 0, 0.7499, 0.25], ["Pt", "4e", 0, 0.9431, 0.25], ["Zn", "4e", 0, 0.3521, 0.25]], "relaxed_in": "r²SCAN", "starting_structure": "a calculated one from the Alexandria database"}, "values": {"is_altermagnet": false, "largest_spin_moment_within_a_sphere_μB": 3.96}, "ground_state": {"method": "r²SCAN", "program": "dft", "energy_above_hull_meV_per_atom": 74, "magnetic_order": "antiferromagnetic"}, "notes_on_the_results": {"notes": ["In the calculated order, spins are parallel out to 4.02 Å, and opposed in all of the Mn–Mn pairs at 4.63 Å and in all at 4.69 Å. The real crystal's pattern can be another.", "It isn't an altermagnet, since a translation takes one spin's atoms to the other's, which makes the two spins' bands the same at every k-point. None of the orders that were searched is one.", "The remaining notes are on the crystal's structure and ground state.", "In its magnetic order, a distortion strains the crystal by up to 0.2%, which is averaged out in the structure that is given."]}}